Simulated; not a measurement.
{"formula": "KNa2TlCl4", "space_group": "P2/m", "property": "electric field gradients and quadrupole couplings", "method": {"name": "r²SCAN+rVV10", "program": "dft", "known_error": "In our tests on 74 crystals, 83 quadrupole couplings of various elements lay typically 10% from the measured ones, and within 25% four times in five, though small ones can be far off."}, "notes": ["The gradients are for atoms at rest. Vzz is the tensor's principal value of largest size. A coupling is the size of eQVzz/h, for the isotope's tabulated quadrupole moment Q (Stone, IAEA, INDC(NDS)-0833, 2021). A site's number counts its element's sites in the structure's order.", "Spin–orbit coupling is left out, which can move the gradients at and beside Tl. In our tests it moved some heavy elements' by next to nothing, and Bi's in Bi₂Se₃ by over half.", "We haven't compared a gradient at Tl with measurement, so the known error doesn't cover it.", "The remaining notes are on the crystal's structure and ground state.", "Without spin–orbit coupling, the gap in r²SCAN+rVV10 of a halide of Tl or Pb is typically about 10% too narrow.", "With spin–orbit coupling a gap in r²SCAN+rVV10 is usually too narrow, so it needn't be nearer the real one than the gap without."], "values": {"sites": {"K": {"Vzz_1e21_V_per_m2": -1.44, "asymmetry": 0.1, "isotope": "39K", "quadrupole_coupling_size_MHz": 2.09, "highest_NQR_line_MHz": 1.05}, "Na1": {"Vzz_1e21_V_per_m2": 0.24, "asymmetry": 0.28, "isotope": "23Na", "quadrupole_coupling_size_MHz": 0.6, "highest_NQR_line_MHz": 0.304}, "Na2": {"Vzz_1e21_V_per_m2": 0.24, "asymmetry": 0.28, "isotope": "23Na", "quadrupole_coupling_size_MHz": 0.603, "highest_NQR_line_MHz": 0.306}, "Tl": {"Vzz_1e21_V_per_m2": -4.91, "asymmetry": 0.3}, "Cl1": {"Vzz_1e21_V_per_m2": -0.89, "asymmetry": 0.47, "Vzz_axis": "towards a neighbouring Na", "isotope": "35Cl", "quadrupole_coupling_size_MHz": 1.76, "highest_NQR_line_MHz": 0.911}, "Cl2": {"Vzz_1e21_V_per_m2": 0.96, "asymmetry": 0.26, "Vzz_axis": "along its bonds to Na and Tl", "isotope": "35Cl", "quadrupole_coupling_size_MHz": 1.89, "highest_NQR_line_MHz": 0.954}}}, "structure": {"cell": {"a": 7.165, "b": 4.131, "c": 7.454, "beta": 108.63}, "sites": [["K", "1a", 0, 0, 0], ["Na", "1f", 0, 0.5, 0.5], ["Na", "1g", 0.5, 0, 0.5], ["Tl", "1e", 0.5, 0.5, 0], ["Cl", "2m", 0.2335, 0, 0.7133], ["Cl", "2n", 0.2566, 0.5, 0.2819]], "relaxed_in": "r²SCAN+rVV10", "starting_structure": "a calculated one from the Alexandria database"}, "ground_state": {"method": "r²SCAN+rVV10", "program": "dft", "energy_above_hull_meV_per_atom": 28, "magnetic_order": "none"}, "notes_on_the_results": {"notes": ["By Löwdin's projections, Cl1's p orbital along the axis of Vzz holds 1.92 electrons, and the two across it 1.87 each on average; Cl2's p orbital along the axis of Vzz holds 1.87 electrons, and the two across it 1.92 each on average. These counts move charge from anions to cations, so they compare only between sites with like neighbours, and to about 0.03 electron. In our tests an imbalance of under 0.2 electron followed the gradient poorly."]}, "run_times": {"this_property": ["r²SCAN+rVV10 single point with electric field gradients (8 atoms, 200 k-points): 27 s on 4 vCPUs (Intel Xeon).", "r²SCAN+rVV10 single point (8 atoms, 200 k-points): 34 s on 4 vCPUs (Intel Xeon).", "Together these used 4.1 vCPU-minutes."]}}